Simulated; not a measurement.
{"property": "how strain changes a hop's barrier", "host": "monoclinic ZrO2", "formula": "ZrO2", "defect": "an interstitial C", "symbol": "C_i", "method": "Plane-wave PAW DFT, in a supercell of 144 sites with one k-point away from Γ, Gaussian smearing of 0.01 eV and no symmetry, at 0 K and without vibrations, dispersion or spin–orbit coupling. The starts are the lowest form and the highest saddle of the lowest path for long-range travel that a search with elastic bands had found in r²SCAN, without strain and with an older build. r²SCAN relaxed the atoms to 0.005 eV/Å without strain, and to 0.01 at each strain of the series. The saddle, to twice those forces, came from a minimum-mode search that tested its curvature and order once but not its ends, and was mostly followed by relaxations across that mode and our own Newton steps along it. HSE06, PBEsol and DD-r²SCAN each moved the atoms again, without strain. Each method has its own lattice and elastic constants, and its cutoff's middle is 570 eV in r²SCAN, 510 eV in HSE06, 510 eV in PBEsol and 570 eV in DD-r²SCAN. DD-r²SCAN is a dielectric-dependent global hybrid on r²SCAN, whose 20.6% of exact exchange is the inverse of r²SCAN's optical permittivity. Each relaxed cell was searched for lower electronic states. A strained one starts from the unstrained structure and magnetic order, so another form may come lower under strain. Dipoles come from the stress less the perfect supercell's, averaged over the defect's own symmetry. Charged formation energies have Kumagai and Oba's correction, with r²SCAN's static permittivity and its slope in the strain. Their dipoles take the band edge's own slope, in place of the program's estimated offset. A barrier is a plain difference of energies.", "known_error": "This kind missed its check against measurements. The main methods missed five measured migration volumes, all small, by 93% of their mean size on average. Only one was in a host with a gap, germanium, where r²SCAN has the right sign but over twice the size. No saddle's anisotropy was checked. A migration volume can depend on the supercell's size, mostly in oxides and Ge. In r²SCAN a larger supercell changed 13 of 77 migration volumes by over 10% and 0.5 Å³, with a median of 19% among those. Ten of them were among the 32 in oxides, and two among the five in Ge.", "definitions": "Strain and stress are positive in tension. The conventional cell's a lies along x and its b in the plane of x and y, and tensors are listed as xx, yy, zz, yz, xz and xy. The elastic dipole is minus the formation energy's slope in the strain, with the atoms' chemical potentials fixed. The relaxation volume is that energy's slope in the pressure, where 1 Å³ is 6.24 meV/GPa. It's the crystal's change of volume at a fixed number of sites. An atom's listed neighbours are only its nearest, and may leave out bonds that are over about a tenth longer. A charged defect's values depend on where its electrons go, and have the Fermi level tied to the valence band's top unless they name the conduction band. Where a strain splits either edge, dipoles and slopes take its mean. The barrier is the saddle's energy over the lowest form's, which needn't lie beside it, and leaves out the defect's formation. The migration dipole is the saddle's less the mean over the lowest form's orientations, and a positive migration volume means that pressure raises the barrier. Under biaxial strain the crystal is a film on the named plane with a free face, and under uniaxial stress a bar along the named direction with free sides, both by linear elasticity.", "notes": ["This charge needn't be the stable one at a given Fermi level.", "The series changes the barrier by more than the margin at which the search met another form and another path's top. No such rival was strained, so at the larger strains this needn't be the barrier to travel.", "Without strain, one such path runs only within one plane, or any equivalent one, and the search found none as low that spreads further.", "HSE06 has no value for the saddle, since an atom moved 0.41 Å from r²SCAN's structure.", "At a volume change of +1.5% in r²SCAN, the saddle may have changed its form, as an atom moved 0.47 Å and its energy is 23 meV lower than the stresses account for.", "At a biaxial strain of -1% in r²SCAN, the saddle may have changed its form, as an atom moved 0.36 Å and its energy is 19 meV lower than the stresses account for.", "At a uniaxial strain of +1% in r²SCAN, the saddle may have changed its form, as an atom moved 0.41 Å.", "The series has no value for the saddle at a biaxial strain of -2%, since the search left this saddle.", "In r²SCAN the migration volume is 0.7 Å³ by the energies at the two pressures, against -0.4 by the stress, so it's unsure or changes quickly with the volume."], "host_crystal": {"space_group": "P2_1/c", "a_b_c_Å": {"r²SCAN": [5.153, 5.225, 5.33], "HSE06": [5.15, 5.197, 5.323], "PBEsol": [5.128, 5.211, 5.296], "DD-r²SCAN": [5.135, 5.199, 5.305]}, "β_in_r²SCAN_degrees": 99.4, "volume_per_atom_Å3": {"r²SCAN": 11.8, "HSE06": 11.71, "PBEsol": 11.63, "DD-r²SCAN": 11.65}, "bulk_modulus_GPa": {"r²SCAN": 176, "HSE06": 203, "PBEsol": 170, "DD-r²SCAN": 185}, "elastic_constants_in_r²SCAN_GPa": {"C11": 320, "C12": 175, "C13": 88, "C15": 48, "C22": 399, "C23": 166, "C25": -6, "C33": 248, "C35": 9, "C44": 86, "C46": -10, "C55": 89, "C66": 130}, "band_gap_eV": {"r²SCAN": 4.15, "HSE06": 5.3, "PBEsol": 3.59, "DD-r²SCAN": 6.02}, "gap_under_pressure_meV_per_GPa": {"r²SCAN": 0.8, "HSE06": -3.6, "PBEsol": 6.0, "DD-r²SCAN": 1.9}}, "lowest_form": {"charge": -2, "net_spin_μB": 0, "structure_in_r²SCAN": {"point_group_within_0.1_Å": "1", "in_words": "One C has 1 O at 1.39 Å and 4 Zr at 2.08 to 2.24 Å, and lies on a site of O, which in the perfect crystal has 4 neighbours at a mean 2.21 Å. One O lies between the sites, with 1 C at 1.39 Å and 2 Zr at 2.17 to 2.28 Å.", "nearest_atoms_Å": ["O 0.47 0.41 -0.31", "C -0.47 -0.41 0.31", "Zr -2.01 -1.47 1.21", "Zr 0.19 1.08 1.74", "Zr -1.56 0.65 -1.32", "Zr 0.66 -1.90 -0.93"]}, "Bader_charges_and_volumes_in_r²SCAN": "C -0.85 e and 11.0 Å³; O -1.19 e and 9.7 Å³; the perfect host's O -1.34 e and 12.7 Å³; the perfect host's Zr +2.69 e and 10.0 Å³", "elastic_dipole_eV": {"r²SCAN": [19.7, 8.5, 11.0, 2.1, -1.5, -1.0], "HSE06": [18.3, 9.0, 7.1, 2.2, -1.0, -0.9], "PBEsol": [19.7, 7.6, 12.6, 2.1, -1.9, -1.0], "DD-r²SCAN": [20.6, 8.7, 11.5, 2.3, -1.6, -1.0]}, "relaxation_volume_Å3": {"r²SCAN": 13.8, "HSE06": 9.5, "PBEsol": 15.2, "DD-r²SCAN": 13.7}, "relaxation_volume_with_the_Fermi_level_at_the_conduction_band_Å3": {"r²SCAN": 13.5, "HSE06": 10.6, "PBEsol": 13.3, "DD-r²SCAN": 13.1}}, "saddle": {"charge": -2, "net_spin_μB": 0, "structure_in_r²SCAN": {"point_group_within_0.1_Å": "1", "in_words": "One C has 1 O at 1.41 Å and 3 Zr at 2.07 to 2.21 Å, and lies 0.28 Å from a site of O, which in the perfect crystal has 3 neighbours at a mean 2.09 Å. One O lies between the sites, with 1 C at 1.41 Å, 1 Zr at 2.07 Å and 2 Zr at 2.27 to 2.37 Å. The host's other largest moves are O by 0.50 Å, O by 0.40 Å and O by 0.40 Å.", "nearest_atoms_Å": ["O -0.49 -0.35 -0.37", "C 0.49 0.35 0.37", "Zr 1.56 -1.31 -0.24", "Zr -1.47 1.37 0.23", "Zr 1.00 0.90 2.37", "O -2.50 0.00 -1.23", "Zr -0.92 -1.64 -2.31", "O -0.02 -2.73 -0.65", "O 0.96 -0.80 -2.32"]}, "Bader_charges_and_volumes_in_r²SCAN": "C -0.79 e and 12.4 Å³; O -1.20 e and 10.5 Å³", "elastic_dipole_eV": {"r²SCAN": [27.2, 10.6, 6.1, 0.3, 2.2, -2.9], "PBEsol": [24.8, 9.8, 4.6, -0.2, 2.2, -2.5], "DD-r²SCAN": [28.3, 10.6, 5.9, 0.1, 2.2, -2.9]}, "relaxation_volume_Å3": {"r²SCAN": 13.4, "PBEsol": 12.1, "DD-r²SCAN": 13.0}, "relaxation_volume_with_the_Fermi_level_at_the_conduction_band_Å3": {"r²SCAN": 13.1, "PBEsol": 10.2, "DD-r²SCAN": 12.4}}, "hop": {"largest_moves_between_its_ends": "O by (-0.3, -0.8, 1.9) Å", "barrier_eV": {"r²SCAN": 1.96, "PBEsol": 1.91, "DD-r²SCAN": 2.03}, "migration_dipole_eV": {"r²SCAN": [7.6, 2.2, -4.9, 0.3, 3.6, -2.9], "PBEsol": [5.2, 2.2, -8.0, -0.2, 4.0, -2.5], "DD-r²SCAN": [7.7, 1.9, -5.6, 0.1, 3.8, -2.9]}, "migration_volume_Å3": {"r²SCAN": -0.4, "PBEsol": -3.1, "DD-r²SCAN": -0.8}, "slopes_of_the_barrier": {"meV_per_%_of_biaxial_strain": {"(0 0 1)": {"r²SCAN": -134, "PBEsol": -138, "DD-r²SCAN": -140}}, "meV_per_%_of_strain_under_uniaxial_stress": {"[1 0 0]": {"r²SCAN": -49, "PBEsol": -25, "DD-r²SCAN": -49}}}, "classical_rates_with_an_assumed_prefactor_of_1e13_per_s": {"at_400_°C": {"log10_of_hops_per_s": {"r²SCAN": -1.6, "PBEsol": -1.3, "DD-r²SCAN": -2.2}, "factor_at_1_GPa_of_pressure": {"r²SCAN": 1.0, "PBEsol": 1.4, "DD-r²SCAN": 1.1}, "range_of_the_methods_in_decades": 0.9}}}, "agreement_of_the_methods": "Each of the defect's volumes and slopes has 3 to 4 methods. Of the 7 that aren't close to zero, they agree on every sign, and their range is a median 22% of the largest size.", "series_in_r²SCAN": {"hydrostatic_pressure": {"volume_change_%": [-1.5, 0.0, 1.5], "pressure_GPa": [2.44, 0.0, -2.84], "lowest_form": {"mean_distance_from_C_to_its_1_nearest_O_Å": [1.386, 1.386, 1.386]}, "saddle": {"mean_distance_from_C_to_its_1_nearest_O_Å": [1.426, 1.414, 1.377]}, "barrier_eV": [1.909, 1.956, 1.888]}, "biaxial_strain_on_(0 0 1)": {"strain_%": [-2.0, -1.0, 0.0, 1.0, 2.0], "stress_GPa": [-7.99, -4.03, 0.0, 3.92, 7.67], "volume_change_per_unit_strain": 0.99, "lowest_form": {"mean_distance_from_C_to_its_1_nearest_O_Å": [1.387, 1.386, 1.386, 1.385, 1.386]}, "saddle": {"mean_distance_from_C_to_its_1_nearest_O_Å": [null, 1.377, 1.414, 1.427, 1.435]}, "barrier_eV": [null, 2.047, 1.956, 1.809, 1.639]}, "uniaxial_stress_along_[1 0 0]": {"strain_%": [-1.0, 0.0, 1.0], "stress_GPa": [-2.08, 0.0, 2.22], "volume_change_per_unit_strain": 0.52, "lowest_form": {"mean_distance_from_C_to_its_1_nearest_O_Å": [1.385, 1.386, 1.386]}, "saddle": {"mean_distance_from_C_to_its_1_nearest_O_Å": [1.42, 1.414, 1.381]}, "barrier_eV": [1.994, 1.956, 1.888]}}, "run_times": ["r²SCAN relaxation and search for lower states of the perfect supercell, in the DFT code (144 atoms): 147 s on 8 vCPUs (AMD EPYC).", "r²SCAN relaxation and search for lower states, in the DFT code (145 atoms): 195 s on 8 vCPUs (AMD EPYC).", "r²SCAN relaxations and searches for lower states under strain of the perfect supercell, in the DFT code, 3 runs (144 atoms): 333 to 593 s each on 8 vCPUs (AMD EPYC).", "r²SCAN relaxations and searches for lower states under strain, in the DFT code (145 atoms): 5,155 s on 8 vCPUs (Intel Xeon).", "r²SCAN saddle search and search for lower states, in the DFT code (145 atoms): 2,851 s on 8 vCPUs (Intel Xeon).", "r²SCAN saddle searches and searches for lower states under strain, in the DFT code (145 atoms): 8,243 s on 8 vCPUs (Intel Xeon).", "HSE06 relaxation and search for lower states of the perfect supercell, in the DFT code (144 atoms): 37 s on one H200.", "HSE06 relaxation and search for lower states, in the DFT code (145 atoms): 1,475 s on 16 vCPUs (AMD EPYC).", "HSE06 saddle search and search for lower states, in the DFT code (145 atoms): 8,227 s on 16 vCPUs (Intel Xeon).", "PBEsol relaxation and search for lower states of the perfect supercell, in the DFT code (144 atoms): 89 s on 8 vCPUs (AMD EPYC).", "PBEsol relaxation and search for lower states, in the DFT code (145 atoms): 276 s on 8 vCPUs (Intel Xeon).", "PBEsol saddle search and search for lower states, in the DFT code (145 atoms): 173 s on 8 vCPUs (AMD EPYC).", "DD-r²SCAN relaxation and search for lower states of the perfect supercell, in the DFT code (144 atoms): 49 s on one H200.", "DD-r²SCAN relaxation and search for lower states, in the DFT code (145 atoms): 2,297 s on 16 vCPUs (Intel Xeon).", "DD-r²SCAN saddle search and search for lower states, in the DFT code (145 atoms): 1,921 s on 16 vCPUs (AMD EPYC)."]}